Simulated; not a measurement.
{"material": "amorphous Si₄O₅N₂", "defect": "interstitial O", "method": "These results are calculated by density functional theory, in the hybrid HSE06 unless a key names another functional. The film is modelled by 6 periodic cells, with no surface, which were chosen from 32 for a low energy, a wide gap and few dangling bonds. First learned NEP potentials quenched them from the melt at about 4 K/ps and a chosen density, with springs against gas molecules, and the learned PET-MAD-S 1.6 annealed those. r²SCAN then aged each by keeping whichever of over 100 local disturbances lowered it, and r²SCAN+rVV10 relaxed it to zero stress. Plain r²SCAN then relaxed its atoms once more. Each site is a random hollow of a cell. The film only relaxes about the defect, and isn't melted or annealed with it. The search can move the defect by a bond or more, and to another place at each charge. Our plane-wave PAW DFT code relaxed each charge at fixed volume and spin, first in r²SCAN (500 eV) from distorted starts and from the neighbouring charges' structures, and then in HSE06 (450 eV) from the best of those, at the k-point (¼, ¼, ¼), with Γ too for the band edges. Spin–orbit coupling and zero-point motion are left out. Charged cells have Kumagai and Oba's correction, and vertical levels that of Gake et al., both in our own code, with the film's dielectric constants from perturbation theory in r²SCAN, at Γ in one to three of its cells.", "known_error": "In our tests, mostly on vacancies, H and main-group guests in oxides and nitrides, a site's thermodynamic level in HSE06 moved by 0.05 eV in VASP at the same structures (root mean square), by 0.2 in a cell four times as large, and by 0.2 with 60% more starts, which moved a mean of six sites by 0.1. Most hardly moved, and a few by 1 eV or more. Those starts moved HSE06's vertical levels by 0.4 eV, and formation energies in both HSE06 and r²SCAN by 0.2, apart from two sites in Si₃N₄. Where we compared them, HSE06's gaps of such cells lay from about 1.5 eV under measured ones (SiO₂ and AlN) to about 1 over (Nb₂O₅), so whether a level near an edge is in a real film's gap isn't settled.", "check_against_measurements": "We found no measured level of an identified defect in an amorphous nitride. In HSE06, eleven vertical levels in amorphous oxides were 0.9 eV from measured absorption, photoemission and detrapping energies (root mean square), which misses our bar of 0.6, though an absorption also has the attraction that these leave out. The error in a change was 1.2 eV, against 2.1 for predicting none. HSE06's thermodynamic levels in two silicate glasses failed against redox potentials in melts: under 80% of pairs were in order, and changes were worse than predicting none. A melt compensates each charge and these cells don't, and the errors follow the defect's charge, by about 1 eV for each unit.", "warnings": ["Some of these results are doubtful; see the notes after them."], "definitions": "A level is the Fermi level at which two relaxed charges are equal in energy, whatever barrier lies between them. A vertical level keeps the atoms of its first charge, and has no attraction between electron and hole. Each method's edges are its own highest filled and lowest empty levels of the same cell with nothing added. They can be tail states, and they and the film's own traps can lie on the miscoordinated atoms that a fast quench leaves. U is the level at which a charge gains an electron less that at which it loses one. It is given only at sites where every carrier is on or beside the defect, so its mean needn't be the difference of the mean levels. A carrier counts as spread if under about half of it lies in a sphere of 15 atoms' volume. So small a cell can't hold a shallow, hydrogen-like state. A state with no unpaired electron is spin-restricted. Each method has its own state of each charge, which is the lowest that it found, except that one with a spread carrier has to be 0.7 eV lower to count, and one with a carrier trapped elsewhere 0.5 eV. Charges that weren't tried can be lower, as the film itself can trap further carriers. A bond is any contact within 0.45 Å of the covalent radii's sum that no third atom bridges at over 80°. Formation energies have the Fermi level at the method's own valence edge, and exchange atoms with O₂ molecules. They leave out what the glass itself gained, where undoing the defect shows a gain. An atom's spin or share is that in its Voronoi cell.", "charges_tried": ["+1", "0", "−1", "−2"], "site": "3 of 6", "place_angstrom": [5.24, 1.88, 8.91], "the_host_cells_atoms_by_number_of_bonds_in_r2scan": {"N": {"2": 1, "3": 19}, "O": {"2": 49, "3": 1}, "Si": {"4": 40}}, "structure_before_relaxing_made_from_the_r2scan_host": {"lattice_angstrom": [[11.6, 0.267, -0.137], [0.267, 11.379, 0.111], [-0.137, 0.111, 11.269]], "positions_angstrom": {"N1": [10.66, 8.31, 9.76], "N2": [6.32, 10.65, 8.86], "N3": [9.03, 11.58, 1.66], "N4": [0.38, 2.73, 5.43], "N5": [5.75, 4.04, 0.46], "N6": [9.39, 2.13, 3.01], "N7": [0.46, 5.58, 5.05], "N8": [8.71, 9.1, 3.46], "N9": [8.63, 5.84, 7.69], "N10": [0.14, 0.65, 1.58], "N11": [6.67, 2.21, 2.33], "N12": [10.75, 4.31, 6.97], "N13": [6.75, 9.85, 6.01], "N14": [4.08, 11.04, 10.7], "N15": [3.14, 1.03, 8.37], "N16": [11.04, 7.17, 7.24], "N17": [11.23, 8.55, 4.75], "N18": [7.51, 11.49, 4.0], "N19": [1.23, 5.93, 2.29], "N20": [3.11, 2.29, 5.88], "O21": [8.53, 3.52, 9.01], "O22": [10.58, 6.41, 0.52], "O23": [11.06, 1.41, 7.45], "O24": [10.73, 4.4, 2.2], "O25": [3.9, 9.74, 8.29], "O26": [10.17, 6.84, 2.97], "O27": [8.75, 8.47, 7.62], "O28": [2.94, 11.08, 1.73], "O29": [3.9, 3.63, 8.17], "O30": [2.16, 3.85, 3.79], "O31": [10.66, 10.77, 3.22], "O32": [3.96, 5.94, 7.03], "O33": [4.07, 2.56, 1.99], "O34": [8.33, 3.08, 0.31], "O35": [1.47, 10.13, 3.6], "O36": [3.3, 7.2, 0.8], "O37": [1.34, 1.04, 10.48], "O38": [1.55, 10.59, 7.69], "O39": [4.62, 1.1, 4.02], "O40": [4.81, 9.13, 1.45], "O41": [5.85, 6.69, 0.59], "O42": [3.05, 4.59, 0.67], "O43": [1.83, 1.27, 3.64], "O44": [1.87, 7.54, 6.35], "O45": [5.56, 0.97, 6.52], "O46": [10.76, 10.06, 7.71], "O47": [6.25, 8.66, 4.02], "O48": [3.63, 11.07, 6.06], "O49": [3.56, 2.44, 10.71], "O50": [9.65, 4.41, 4.5], "O51": [1.16, 6.38, 10.83], "O52": [8.02, 4.45, 2.36], "O53": [11.61, 11.2, 5.51], "O54": [8.81, 10.16, 10.03], "O55": [7.75, 1.23, 9.98], "O56": [11.31, 10.87, 10.62], "O57": [6.25, 4.62, 7.84], "O58": [5.22, 0.18, 1.65], "O59": [1.4, 2.96, 7.97], "O60": [4.95, 8.57, 10.26], "O61": [7.26, 5.57, 10.06], "O62": [10.77, 5.58, 9.39], "O63": [6.6, 7.23, 6.44], "O64": [3.04, 6.22, 4.48], "O65": [4.67, 5.67, 9.63], "O66": [4.3, 8.2, 5.75], "O67": [10.1, 9.19, 1.02], "O68": [8.22, 11.56, 7.68], "O69": [10.29, 2.01, 10.48], "O70": [8.93, 7.15, 5.3], "Si71": [2.94, 1.07, 10.08], "Si72": [4.12, 3.39, 0.61], "Si73": [5.16, 1.51, 2.57], "Si74": [10.22, 0.91, 2.2], "Si75": [3.32, 6.95, 5.93], "Si76": [3.11, 10.95, 7.59], "Si77": [11.1, 5.98, 1.97], "Si78": [7.33, 9.91, 4.32], "Si79": [1.48, 0.11, 2.59], "Si80": [4.7, 5.01, 8.13], "Si81": [7.89, 1.13, 2.8], "Si82": [7.65, 4.85, 8.64], "Si83": [8.73, 2.47, 10.25], "Si84": [4.25, 1.02, 5.56], "Si85": [11.66, 11.25, 7.12], "Si86": [5.82, 5.58, 10.8], "Si87": [10.34, 5.67, 7.84], "Si88": [4.74, 7.85, 0.46], "Si89": [5.88, 8.44, 5.6], "Si90": [10.32, 8.54, 8.07], "Si91": [9.41, 10.02, 2.23], "Si92": [8.19, 7.19, 6.76], "Si93": [10.2, 9.68, 10.7], "Si94": [9.71, 7.88, 4.1], "Si95": [9.41, 3.85, 3.0], "Si96": [1.88, 2.52, 4.67], "Si97": [2.24, 5.98, 0.85], "Si98": [0.07, 2.6, 7.14], "Si99": [2.92, 2.53, 7.57], "Si100": [11.06, 4.46, 5.28], "Si101": [11.49, 0.99, 10.96], "Si102": [11.18, 6.78, 10.39], "Si103": [7.14, 3.5, 1.34], "Si104": [1.76, 5.41, 3.88], "Si105": [6.72, 11.09, 7.17], "Si106": [0.36, 7.08, 5.94], "Si107": [4.88, 10.02, 9.55], "Si108": [7.88, 11.23, 9.26], "Si109": [11.73, 10.12, 4.33], "Si110": [4.36, 10.63, 1.11], "O111": [5.24, 1.88, 8.91]}}, "gap_in_hse06_ev": 5.06, "gap_in_r2scan_ev": 4.09, "levels": [{"charges": "+1/0", "above_valence_edge_in_hse06_ev": 0.43, "below_conduction_edge_in_hse06_ev": 4.63, "above_valence_edge_in_r2scan_ev": -0.31}, {"charges": "0/−1", "above_valence_edge_in_hse06_ev": 2.56, "below_conduction_edge_in_hse06_ev": 2.5, "above_valence_edge_in_r2scan_ev": 1.64}, {"charges": "−1/−2", "above_valence_edge_in_hse06_ev": 2.46, "below_conduction_edge_in_hse06_ev": 2.6, "above_valence_edge_in_r2scan_ev": 1.88}, {"charges": "0/−2", "above_valence_edge_in_hse06_ev": 2.51, "below_conduction_edge_in_hse06_ev": 2.55, "above_valence_edge_in_r2scan_ev": 1.76}], "vertical_levels": [{"from_charge": "+1", "to_charge": "0", "above_valence_edge_in_hse06_ev": 3.94, "below_conduction_edge_in_hse06_ev": 1.12}, {"from_charge": "−1", "to_charge": "−2", "above_valence_edge_in_hse06_ev": 4.79, "below_conduction_edge_in_hse06_ev": 0.28}, {"from_charge": "−2", "to_charge": "−1", "above_valence_edge_in_hse06_ev": 1.06, "below_conduction_edge_in_hse06_ev": 4.01}], "u_by_charge_in_hse06_ev": {"0": 2.13, "−1": -0.1}, "states_in_hse06": [{"charge": "+1", "unpaired_electrons": 1, "carriers": "on or beside the defect", "lowest_of_the_charges_tried_at_fermi_levels": "below 0.43 eV", "formation_energy_in_hse06_ev": -0.5, "formation_energy_in_r2scan_ev": 0.18, "correction_included_in_hse06_ev": 0.36, "bonds_of_the_added_O": "N at 1.32 Å", "new_bonds_between_anions": ["N2–O111 at 1.32 Å"], "atoms_with_most_spin": [{"atom": "O111", "spin": 0.59}, {"atom": "N2", "spin": 0.37, "from_the_added_atom_angstrom": 1.3, "bonds": "O at 1.32, Si at 1.75, Si at 1.79 Å"}], "unpaired_electrons_tried_in_either_method": [1, 3], "starts": {"HSE06": 2, "r²SCAN": 27}, "largest_force_ev_per_angstrom": 0.047, "relaxed_positions_of_atoms_that_moved_over_0.15_angstrom": {"N2": [6.3, 11.02, 9.44], "N3": [8.91, 11.56, 1.86], "N11": [6.64, 2.17, 2.5], "N14": [3.9, 10.99, 10.76], "N18": [7.71, 11.5, 4.42], "O21": [8.59, 3.64, 9.09], "O25": [4.11, 9.82, 8.29], "O34": [8.2, 2.85, 0.31], "O38": [1.65, 10.48, 7.63], "O39": [4.55, 0.96, 3.93], "O45": [5.66, 1.12, 6.24], "O54": [8.81, 10.08, 9.73], "O55": [8.25, 1.17, 9.69], "O56": [11.17, 10.99, 10.59], "O67": [9.97, 9.26, 0.89], "O68": [8.13, 11.57, 7.43], "O69": [10.4, 2.23, 10.62], "Si78": [7.37, 9.76, 4.28], "Si81": [7.9, 1.17, 3.02], "Si105": [7.14, 11.45, 6.13], "Si107": [4.84, 10.04, 9.71], "Si108": [7.98, 11.28, 9.03], "O111": [5.64, 0.9, 9.33]}}, {"charge": "0", "unpaired_electrons": 0, "carriers": "on or beside the defect", "lowest_of_the_charges_tried_at_fermi_levels": "above 0.43 eV and below 2.51 eV", "formation_energy_in_hse06_ev": -0.07, "formation_energy_in_r2scan_ev": -0.13, "bonds_of_the_added_O": "N at 1.46, Si at 1.63 Å", "O_atoms_that_moved_over_1.2_angstrom_and_may_have_moved_the_defect": 1, "new_bonds_between_anions": ["N2–O111 at 1.46 Å"], "other_minima": [{"uncorrected_energy_over_this_in_hse06_ev": 1.17, "unpaired_electrons": 0}], "unpaired_electrons_tried_in_either_method": [0, 2], "starts": {"HSE06": 3, "r²SCAN": 26}, "largest_force_ev_per_angstrom": 0.021, "relaxed_positions_of_atoms_that_moved_over_0.15_angstrom": {"N2": [5.74, 10.32, 8.62], "N11": [6.64, 2.16, 2.18], "N14": [3.85, 10.97, 10.71], "N18": [7.37, 11.4, 3.77], "O23": [10.9, 1.5, 7.46], "O25": [3.18, 9.71, 8.34], "O28": [2.81, 10.88, 1.84], "O35": [1.36, 10.31, 3.89], "O36": [3.33, 7.05, 1.08], "O37": [1.34, 1.22, 10.55], "O38": [1.46, 11.05, 6.95], "O41": [5.87, 6.78, 0.45], "O46": [10.99, 10.09, 7.82], "O48": [3.88, 11.03, 6.12], "O53": [10.94, 11.2, 5.49], "O54": [9.14, 10.34, 10.01], "O56": [11.55, 10.85, 10.77], "O58": [5.03, 0.19, 1.62], "O60": [4.36, 8.41, 10.2], "O68": [7.97, 11.4, 7.85], "Si76": [2.96, 11.04, 7.46], "Si81": [7.83, 1.07, 2.67], "Si85": [11.47, 11.38, 7.0], "Si93": [10.4, 9.7, 10.74], "Si105": [6.56, 10.99, 7.17], "Si107": [4.33, 9.84, 9.48], "Si108": [7.98, 11.26, 9.46], "Si109": [11.54, 10.17, 4.4], "O111": [6.33, -0.92, 9.69]}}, {"charge": "−1", "unpaired_electrons": 1, "carriers": "on or beside the defect", "formation_energy_in_hse06_ev": 2.49, "formation_energy_in_r2scan_ev": 1.51, "correction_included_in_hse06_ev": 0.31, "bonds_of_the_added_O": "Si at 1.60, Si at 1.82 Å", "O_atoms_that_moved_over_1.2_angstrom_and_may_have_moved_the_defect": 1, "atoms_with_most_spin": [{"atom": "N2", "spin": 0.79, "from_the_added_atom_angstrom": 2.3, "bonds": "Si at 1.69, Si at 1.71 Å"}], "unpaired_electrons_tried_in_either_method": [1], "starts": {"HSE06": 1, "r²SCAN": 27}, "largest_force_ev_per_angstrom": 0.025, "relaxed_positions_of_atoms_that_moved_over_0.15_angstrom": {"N2": [5.55, 10.03, 8.07], "N13": [6.9, 9.82, 5.82], "N14": [3.88, 11.01, 10.73], "N18": [7.36, 11.36, 3.67], "O23": [10.92, 1.49, 7.46], "O25": [3.27, 9.75, 8.58], "O28": [2.86, 10.94, 1.84], "O35": [1.38, 10.28, 3.83], "O36": [3.32, 7.12, 1.02], "O38": [1.5, 10.95, 7.14], "O45": [5.69, 0.98, 6.4], "O46": [10.9, 10.09, 7.82], "O47": [6.26, 8.51, 3.96], "O48": [3.82, 11.02, 6.15], "O53": [11.07, 11.21, 5.51], "O60": [4.57, 8.45, 10.24], "O68": [7.79, 11.3, 8.04], "Si78": [7.31, 9.81, 4.14], "Si81": [7.84, 1.06, 2.63], "Si85": [11.52, 11.36, 7.05], "Si105": [6.57, 10.93, 7.06], "Si107": [4.72, 9.94, 9.56], "Si108": [7.67, 11.11, 9.66], "Si109": [11.58, 10.17, 4.39], "O111": [6.07, -0.93, 10.12]}}, {"charge": "−2", "unpaired_electrons": 0, "lowest_of_the_charges_tried_at_fermi_levels": "above 2.51 eV", "formation_energy_in_hse06_ev": 4.95, "formation_energy_in_r2scan_ev": 3.39, "correction_included_in_hse06_ev": 1.22, "bonds_of_the_added_O": "Si at 1.58, Si at 1.84 Å", "O_atoms_that_moved_over_1.2_angstrom_and_may_have_moved_the_defect": 1, "unpaired_electrons_tried_in_either_method": [0], "starts": {"HSE06": 2, "r²SCAN": 14}, "largest_force_ev_per_angstrom": 0.021, "relaxed_positions_of_atoms_that_moved_over_0.15_angstrom": {"N2": [5.1, 10.38, 7.96], "N18": [7.43, 11.42, 3.78], "O25": [3.06, 9.77, 8.83], "O28": [2.88, 10.96, 1.83], "O35": [1.39, 10.23, 3.77], "O36": [3.31, 7.15, 1.01], "O38": [1.72, 10.81, 7.06], "O39": [4.64, 1.37, 4.0], "O45": [5.67, 1.1, 6.38], "O46": [11.03, 10.06, 7.81], "O48": [3.8, 11.1, 5.95], "O53": [11.2, 11.21, 5.54], "O55": [7.64, 1.22, 10.11], "O60": [4.6, 8.44, 10.22], "O68": [7.68, 11.28, 8.07], "Si76": [3.36, 10.82, 7.6], "Si81": [7.85, 1.08, 2.66], "Si105": [6.4, 11.01, 7.12], "Si107": [4.65, 9.96, 9.56], "Si108": [7.62, 11.08, 9.68], "O111": [6.07, -1.05, 10.11]}}], "notes_on_the_results": {"warnings": ["HSE06 often shares a hole between two O in silica, as at five of our six sites of Al there, where spin resonance finds it on one."]}}